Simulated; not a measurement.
{"material": "amorphous B₆₉Ca₁₇Al₁₄ oxide", "family": "silicate glasses and oxynitrides", "design": {"base": "B", "second": "Ca", "second_percent": 17, "third": "Al", "third_percent": 14, "fourth": null, "fourth_percent": 0, "nitrogen": 0}, "nominal_atomic_percent": {"Al": 5.8, "B": 28.57, "Ca": 7.04, "O": 58.59}, "method": "One cell of this glass, which learned potentials quenched from the melt and DFT then relaxed. One cell's values scatter about the glass's. Springs kept the hot anions from pairing. So fast a quench leaves more disorder than a real glass has, and the composition may really crystallise or unmix. VASP then calculated the cells in r²SCAN+rVV10 at one k-point, without spin. A cell counts as relaxed if no force is over 0.15 eV/Å. A learned potential proposes how the ions follow a strain or a field, and directions in which it slides are pinned. That can leave one cell's modulus a fifth too high. The moduli are Voigt's averages, an upper bound. Neighbours are counted within 1.32 times the cation's usual distance to its three nearest anions, and their means are over the cations. The mean bond length averages each kind of bond's median. The formation energy is from the elements' crystals and molecules, whose runs had their own cutoff and k-meshes, with no correction. The electrons' responses are plain r²SCAN's. The spectrum is of independent electrons on a finer mesh, with the empty bands raised by HSE06's shift. Tauc's line is fitted where α is 30,000 to 200,000 per cm, and no gap is given where it ends well below the cells' lowest transitions. The index is at 633 nm, from ε∞ in a finite field, with that spectrum's dispersion.", "check_against_measurements": {"summary": "Against measurements on dense films and bulk glasses of oxides and oxynitrides, this method's mean error, and its root-mean-square error in a change, were: density 1% low and 5% (45 cases); Young's modulus 18% low and 21% (29 cases); index 1% high and 3% (34 cases); dielectric constant κ 3% low and 37% (76 cases); Tauc gap 13% low and 23% (31 cases, and 1 with no value). Over amorphous materials of all sorts, they were 1% high and 2% for 50 bond lengths, and 1% high and 13% for 53 coordination numbers. No formation energy or thermal conductivity was compared.", "properties": {"density": {"bar": "met", "least_change_taken_as_resolved": "12%"}, "Young's modulus": {"bar": "missed, with an error in a change of 21% (23% among films), against a bar of 11% and 64% for predicting no change", "least_change_taken_as_resolved": "26%"}, "refractive index": {"bar": "missed, with an error in a change of 4.1% among films, against a bar of 3.5% and 19% for predicting no change", "least_change_taken_as_resolved": "7%"}, "dielectric constant κ": {"bar": "missed, with an error in a change of 37% (45% among films), against a bar of 15% and 90% for predicting no change", "least_change_taken_as_resolved": "57%"}, "Tauc gap": {"bar": "missed, with an error in a change of 23%, against a bar of 9% and 39% for predicting no change", "least_change_taken_as_resolved": "26%"}, "mean bond length": {"bar": "missed, with an error in a change of 2.7% among films, against a bar of 2% and 22% for predicting no change", "least_change_taken_as_resolved": "4%"}, "mean coordination number": {"bar": "missed, with an error in a change of 13% (15% among films), against a bar of 10% and 69% for predicting no change", "least_change_taken_as_resolved": "17%"}}}, "atoms_in_the_cell": {"Al": 6, "B": 28, "Ca": 7, "O": 58}, "density_g_per_cm3": 2.297, "youngs_modulus_gpa": 44.308, "mean_coordination": 3.659, "mean_bond_length_angstrom": 1.707, "formation_energy_ev_per_atom": -2.793, "static_dielectric_constant": 5.741, "refractive_index": 1.557, "tauc_gap_ev": 6.951, "bulk_modulus_gpa": 34.887, "shear_modulus_gpa": 17.196, "electronic_dielectric_constant": 2.391, "hse06_gap_between_levels_at_gamma_ev": 6.06, "failures": [], "structure_from_the_learned_potential": {"cubic_cell_side_angstrom": 10.662, "positions_angstrom": {"Al": [[5.683, 1.949, 4.215], [1.268, 5.598, 2.008], [7.945, 10.518, 5.07], [8.135, 8.807, 1.805], [8.426, 5.831, 5.811], [3.74, 8.489, 8.968]], "B": [[1.649, 2.969, 2.048], [9.781, 0.15, 0.876], [6.434, 3.2, 8.792], [3.885, 9.996, 2.554], [3.605, 6.818, 2.508], [5.106, 1.803, 10.234], [10.286, 10.118, 3.321], [6.199, 9.675, 8.86], [6.255, 9.886, 3.312], [10.185, 10.336, 9.017], [3.102, 1.133, 1.022], [9.969, 4.87, 9.432], [1.902, 4.407, 8.932], [4.09, 5.789, 8.57], [6.871, 4.281, 3.867], [9.783, 6.68, 3.506], [5.356, 6.196, 4.018], [2.314, 7.682, 0.619], [2.41, 4.654, 5.692], [7.435, 8.263, 7.045], [4.452, 5.758, 6.199], [2.71, 9.733, 6.615], [8.33, 6.471, 1.488], [6.937, 2.123, 6.549], [1.993, 9.748, 4.207], [0.219, 5.466, 6.589], [6.933, 0.248, 10.64], [3.045, 2.847, 4.085]], "Ca": [[3.673, 2.253, 7.29], [10.318, 8.598, 6.132], [0.547, 2.253, 10.184], [8.027, 3.197, 0.762], [9.587, 2.649, 7.379], [0.413, 7.413, 9.211], [7.092, 6.407, 9.354]], "O": [[7.601, 7.412, 0.772], [7.101, 10.622, 9.292], [6.645, 8.595, 8.13], [1.943, 1.78, 1.391], [5.719, 2.235, 5.964], [3.313, 7.799, 1.574], [4.624, 7.13, 3.374], [3.183, 0.296, 6.702], [4.623, 6.93, 9.053], [6.2, 1.412, 0.327], [7.731, 6.933, 7.001], [6.765, 3.007, 3.348], [7.459, 10.182, 0.929], [4.712, 5.208, 7.444], [7.893, 9.185, 6.176], [9.151, 7.289, 2.38], [0.727, 5.059, 9.251], [9.626, 4.875, 6.679], [1.751, 9.468, 5.516], [7.973, 1.371, 6.064], [9.235, 6.957, 4.719], [5.297, 2.341, 8.98], [10.168, 10.065, 10.451], [9.286, 6.011, 9.502], [0.206, 5.942, 3.332], [1.056, 3.949, 1.35], [7.328, 9.08, 3.374], [6.381, 0.302, 4.2], [5.451, 6.201, 5.41], [6.005, 5.236, 3.326], [7.66, 4.564, 4.912], [2.918, 5.672, 2.6], [9.525, 3.59, 9.547], [4.929, 9.733, 9.283], [9.643, 9.955, 2.076], [0.495, 6.705, 6.953], [10.321, 0.943, 8.592], [3.308, 10.548, 1.446], [3.836, 1.763, 0.049], [9.6, 1.457, 0.965], [1.135, 4.516, 6.06], [7.226, 2.882, 7.688], [4.044, 2.066, 3.646], [0.967, 9.88, 3.293], [3.276, 9.799, 3.758], [2.417, 8.368, 10.111], [8.342, 5.174, 1.528], [1.223, 6.883, 0.798], [2.921, 8.683, 7.445], [9.603, 10.385, 4.451], [1.901, 3.096, 3.382], [3.002, 5.235, 9.14], [5.222, 9.777, 2.471], [3.127, 3.489, 5.322], [1.965, 3.131, 8.555], [10.174, 9.236, 8.245], [3.139, 5.795, 5.782], [6.689, 4.138, 9.67]]}}, "structure_relaxed_by_dft": {"cubic_cell_side_angstrom": 10.655, "positions_angstrom": {"Al": [[5.67, 1.949, 4.191], [1.266, 5.593, 1.995], [7.931, 10.515, 5.065], [8.126, 8.789, 1.806], [8.414, 5.817, 5.818], [3.754, 8.502, 8.968]], "B": [[1.631, 2.97, 2.041], [9.77, 0.14, 0.867], [6.429, 3.219, 8.78], [3.869, 9.946, 2.527], [3.603, 6.83, 2.513], [5.112, 1.816, 10.241], [10.273, 10.1, 3.313], [6.21, 9.693, 8.858], [6.244, 9.871, 3.293], [10.176, 10.319, 8.995], [3.096, 1.127, 1.032], [9.955, 4.863, 9.435], [1.912, 4.415, 8.952], [4.085, 5.801, 8.586], [6.88, 4.287, 3.851], [9.781, 6.661, 3.507], [5.362, 6.2, 4.022], [2.314, 7.71, 0.627], [2.398, 4.632, 5.695], [7.429, 8.263, 7.044], [4.442, 5.748, 6.202], [2.713, 9.718, 6.604], [8.332, 6.453, 1.493], [6.928, 2.142, 6.526], [1.991, 9.714, 4.198], [0.215, 5.456, 6.602], [6.941, 0.26, 10.634], [3.032, 2.839, 4.076]], "Ca": [[3.677, 2.238, 7.293], [10.306, 8.582, 6.122], [0.553, 2.243, 10.167], [8.034, 3.196, 0.764], [9.569, 2.642, 7.367], [0.429, 7.402, 9.204], [7.092, 6.413, 9.355]], "O": [[7.592, 7.391, 0.779], [7.114, 10.648, 9.277], [6.649, 8.604, 8.134], [1.933, 1.778, 1.395], [5.706, 2.246, 5.941], [3.308, 7.834, 1.594], [4.613, 7.131, 3.393], [3.176, 0.295, 6.68], [4.635, 6.944, 9.055], [6.218, 1.431, 0.334], [7.726, 6.928, 7.001], [6.75, 3.013, 3.329], [7.448, 10.152, 0.915], [4.688, 5.203, 7.456], [7.881, 9.184, 6.167], [9.149, 7.283, 2.388], [0.718, 5.048, 9.237], [9.612, 4.871, 6.699], [1.747, 9.443, 5.512], [7.964, 1.378, 6.052], [9.238, 6.935, 4.727], [5.299, 2.351, 8.981], [10.154, 10.049, 10.43], [9.281, 6.011, 9.517], [0.209, 5.916, 3.325], [1.039, 3.95, 1.331], [7.314, 9.057, 3.369], [6.381, 0.308, 4.173], [5.449, 6.183, 5.418], [6.035, 5.266, 3.313], [7.666, 4.551, 4.907], [2.921, 5.675, 2.572], [9.517, 3.577, 9.536], [4.938, 9.751, 9.289], [9.628, 9.941, 2.067], [0.5, 6.699, 6.951], [10.324, 0.938, 8.568], [3.281, 10.524, 1.434], [3.849, 1.774, 0.079], [9.592, 1.448, 0.96], [1.127, 4.495, 6.086], [7.213, 2.904, 7.668], [4.03, 2.062, 3.624], [0.959, 9.851, 3.288], [3.271, 9.754, 3.744], [2.426, 8.385, 10.104], [8.353, 5.155, 1.551], [1.226, 6.898, 0.805], [2.942, 8.672, 7.44], [9.585, 10.373, 4.44], [1.888, 3.111, 3.375], [2.985, 5.278, 9.164], [5.213, 9.762, 2.452], [3.109, 3.464, 5.325], [2.009, 3.136, 8.584], [10.158, 9.214, 8.227], [3.134, 5.771, 5.77], [6.689, 4.155, 9.661]]}}, "run_times": ["melt and quench on the learned potential PET-MAD-S 1.6 (with VASP's single points, to correct its pressure), 6 runs (99 atoms): 6,336 to 8,714 s each on 4 vCPUs (AMD EPYC).", "r²SCAN+rVV10 relaxation in VASP, 6 runs (99 atoms): 260 to 1,343 s each on 16 vCPUs (AMD EPYC, Intel Xeon).", "r²SCAN response to a field in VASP, 4 runs (99 atoms): 798 to 1,464 s each on 16 vCPUs (AMD EPYC, Intel Xeon).", "r²SCAN+rVV10 force constants in VASP, 4 runs (99 atoms): 503 to 1,087 s each on 16 vCPUs (AMD EPYC, Intel Xeon).", "r²SCAN+rVV10 elastic constants in VASP, 6 runs (99 atoms): 670 to 1,272 s each on 16 vCPUs (AMD EPYC, Intel Xeon).", "HSE06 levels in VASP, 4 runs (99 atoms): 97 to 165 s each on 16 vCPUs (AMD EPYC).", "r²SCAN optical spectrum in VASP, 4 runs (99 atoms): 512 to 761 s each on 16 vCPUs (AMD EPYC)."]}